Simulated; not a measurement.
{"title": "Sb in place of As, by its depth in GaAs(001)-c(4×4)β, strained by −3.0% in its plane", "sort": "surface segregation", "process": "epitaxy on GaAs from the vapour, or its doping, pretreatment or contamination", "equation": "Sb (deep) + As (shallow) → Sb (shallow) + As (deep)", "surface": "GaAs(001)-c(4×4)β, strained by −3.0% in its plane: blocks of three As dimers on a whole layer of As. It is clean.", "series": [{"series": "surface segregation, as the strain changes (dopant: Sb; its sublattice: anion sites; crystal: GaAs; face: (001)-c(4×4)β; cover: none)", "what_changes": "the strain", "here": "strained by −3.0% in its plane"}, {"series": "surface segregation, as the dopant changes (its sublattice: anion sites; crystal: GaAs; face: (001)-c(4×4)β; cover: none; strain: strained by −3.0% in its plane)", "what_changes": "the dopant", "here": "Sb"}, {"series": "surface segregation, as the face changes (dopant: Sb; its sublattice: anion sites; crystal: GaAs; cover: none; strain: strained by −3.0% in its plane)", "what_changes": "the face", "here": "(001)-c(4×4)β"}], "method": {"slab": "The slab has 14 atomic layers, and was built, before its strain, at the bulk's r²SCAN+rVV10 lattice constants. Its lowest two layers are held, as is the underside's ending of H on three dangling bonds in four. The top's reconstruction and cover were chosen, and weren't tested against others. The dopant was relaxed from the lattice's sites. No other form, such as an interstitial, was searched for. For this record DFT relaxed all but the 28 held atoms of the slab's 122 (Ga₄₈SbAs₆₁H₁₂), in a periodic cell of 10.96 by 10.96 Å at 90° (1.20 nm²) that is 32.5 Å high.", "dft": "Plane-wave PAW DFT in our DFT code, with a cutoff of 510 eV (around which the plane waves fade out), a 2×2 mesh of k-points shifted from Γ by 0.5 and 0.5 of a step, Gaussian smearing of 0.02 eV and a dipole correction. Structures were converged on r²SCAN+rVV10's own forces, to 0.03 eV/Å unless a doubt says otherwise, by our optimiser, in which a learned potential only chooses the next point. Each energy is then a single point with a search for lower electronic states, magnetic ones included. The values in HSE06-D3(BJ), rev-vdW-DF2 and RPBE are such single points on r²SCAN+rVV10's structures, and not those methods' own minima or saddles. RPBE has no dispersion term, so can put a state that dispersion binds, as it does a large adsorbed molecule, far too high.", "search": "Each slab was relaxed by DFT from the built lattice, with no search for rebuilt forms, so a lower form may exist."}, "known_errors": ["This sort of step missed our check against measurements. Against 6 measured segregation enthalpies on Si(001) and Ge(001), r²SCAN+rVV10 was off by 0.29 eV on average (53% of their mean size), and too low in 4. On the same structures the error was 0.30 eV (53%) in HSE06-D3(BJ), 0.26 eV (47%) in rev-vdW-DF2, 0.28 eV (51%) in RPBE. Of 9 differences over 0.3 eV between those cases, r²SCAN+rVV10 had the right sign in 8, and was off by 0.39 eV (72%) on average. The references are all one laboratory's, from growth that may not have reached equilibrium, and no compound was checked.", "On our structures, mostly of non-metals, VASP's single points repeated 133 of r²SCAN+rVV10's barriers to 0.008 eV on average (1% of their mean size), and 159 reaction energies to 0.012 eV (1%). A finer k-mesh moved such values by under 0.01 eV on average (under 1%), and by 0.17 eV at most.", "Segregation energies can depend more on the k-mesh than that average, where the dopant gives a carrier. A dopant can also give its carrier to the surface's own states, and its energy then needn't have levelled off by the deep reference's layer.", "Energies are electronic ones, extrapolated to no smearing, with no zero-point, thermal or entropy terms and no spin–orbit coupling. They hold for this slab and coverage, and the slab's size wasn't varied for this case."], "values": [{"quantity": "segregation energy to the top atomic layer", "definition": "The neutral slab's energy with the Sb atom there, less that with it in the eighth atomic layer, so it's negative where the shallower site is favoured. There is one Sb atom to 120 Å² of the face, so neither state is the dilute bulk's. Where a layer has several such sites, the lowest counts.", "eV": {"r²SCAN+rVV10": -0.96, "HSE06-D3(BJ)": -0.89, "rev-vdW-DF2": -0.87, "RPBE": -0.89}, "agreement": "The slab's 3 methods with dispersion agree on the sign, and span 0.09 eV, or 9% of r²SCAN+rVV10's value. RPBE, without dispersion, has the same sign as r²SCAN+rVV10."}, {"quantity": "segregation energy to the second atomic layer (a fourfold site next to two anions)", "definition": "As for the value before, at this site.", "eV": {"r²SCAN+rVV10": -0.44, "HSE06-D3(BJ)": -0.4, "rev-vdW-DF2": -0.4, "RPBE": -0.42}, "agreement": "The slab's 3 methods with dispersion agree on the sign, and span 0.04 eV, or 9% of r²SCAN+rVV10's value. RPBE, without dispersion, has the same sign as r²SCAN+rVV10."}, {"quantity": "segregation energy to the second atomic layer (a threefold site next to one anion)", "definition": "As for the value before, at this site.", "eV": {"r²SCAN+rVV10": -0.58, "HSE06-D3(BJ)": -0.54, "rev-vdW-DF2": -0.54, "RPBE": -0.54}, "agreement": "The slab's 3 methods with dispersion agree on the sign, and span 0.04 eV, or 7% of r²SCAN+rVV10's value. RPBE, without dispersion, has the same sign as r²SCAN+rVV10."}, {"quantity": "segregation energy to the fourth atomic layer", "definition": "As for the value before, at this site.", "eV": {"r²SCAN+rVV10": -0.18, "HSE06-D3(BJ)": -0.17, "rev-vdW-DF2": -0.15, "RPBE": -0.16}, "agreement": "The slab's 3 methods with dispersion agree on the sign, and span 0.03 eV, or 17% of r²SCAN+rVV10's value. RPBE, without dispersion, has the same sign as r²SCAN+rVV10."}, {"quantity": "segregation energy to the sixth atomic layer", "definition": "As for the value before, at this site.", "eV": {"r²SCAN+rVV10": 0.03, "HSE06-D3(BJ)": 0.03, "rev-vdW-DF2": 0.02, "RPBE": 0.01}, "agreement": "The slab's 3 methods with dispersion agree on the sign, and span 0.01 eV."}], "states": {"about": "All of these are r²SCAN+rVV10's, unless a key names another method. An atom's number is its place in the cell, and a bonded neighbour is any atom within about 1.3 times the sum of the covalent radii, which at a saddle can be a mere contact. Bader's charges are left out where their basins were doubtful, and on a slab with covalent bonds between like atoms, where their signs can mislead. Löwdin's are on another scale, and are too positive by the electrons that their orbitals miss, as their mean shows. A slab's gap and edges are those of the whole thin slab at its k-points, surface states and underside included, so they aren't the material's own. Those points omit Γ, so they can overstate even the slab's gap, and serve only to compare states. The dipole is the whole cell's, and is positive where its positive end is on top.", "each": [{"state": "Sb in the top atomic layer", "formula": "Ga₄₈SbAs₆₁H₁₂", "forms_relaxed_by_dft": 2, "bonded_neighbours_Å": {"Sb2": "As8 2.64, As10 2.65, As3 2.78"}, "loewdin_charges_e": {"Sb2": 0.3, "mean of all atoms": 0.03}, "gap_eV": {"r²SCAN+rVV10": 1.19, "HSE06-D3(BJ)": 1.6}, "band_edges_from_the_vacuum_eV": {"r²SCAN+rVV10": {"highest_filled": -5.04, "lowest_empty": -3.84}, "HSE06-D3(BJ)": {"highest_filled": -5.22, "lowest_empty": -3.63}}, "dipole_e_Å": -0.34, "positions_Å": "Sb2 8.56 3.16 25.94; As3 10.49 5.16 25.79; As8 9.76 1.22 24.61; As10 6.80 4.17 24.24"}, {"state": "Sb in the second atomic layer (a fourfold site next to two anions)", "formula": "Ga₄₈SbAs₆₁H₁₂", "forms_relaxed_by_dft": 1, "bonded_neighbours_Å": {"Sb10": "Ga20 2.57, Ga18 2.69, As2 2.62, As4 2.65"}, "loewdin_charges_e": {"Sb10": 0.39, "mean of all atoms": 0.03}, "gap_eV": {"r²SCAN+rVV10": 1.19, "HSE06-D3(BJ)": 1.59}, "band_edges_from_the_vacuum_eV": {"r²SCAN+rVV10": {"highest_filled": -5.11, "lowest_empty": -3.93}, "HSE06-D3(BJ)": {"highest_filled": -5.3, "lowest_empty": -3.71}}, "dipole_e_Å": -0.39, "positions_Å": "As2 8.75 3.17 25.92; As4 5.84 6.06 25.85; Sb10 6.83 4.09 24.39; Ga18 5.23 2.40 23.02; Ga20 8.18 5.43 22.67"}, {"state": "Sb in the second atomic layer (a threefold site next to one anion)", "formula": "Ga₄₈SbAs₆₁H₁₂", "forms_relaxed_by_dft": 1, "bonded_neighbours_Å": {"Sb7": "Ga18 2.61, Ga15 2.63, As1 2.68"}, "loewdin_charges_e": {"Sb7": 0.15, "mean of all atoms": 0.03}, "gap_eV": {"r²SCAN+rVV10": 1.18, "HSE06-D3(BJ)": 1.58}, "band_edges_from_the_vacuum_eV": {"r²SCAN+rVV10": {"highest_filled": -5.12, "lowest_empty": -3.94}, "HSE06-D3(BJ)": {"highest_filled": -5.31, "lowest_empty": -3.72}}, "dipole_e_Å": -0.39, "positions_Å": "As1 5.08 -0.78 25.90; Sb7 3.88 1.38 24.88; Ga15 2.62 -0.05 23.06; Ga18 5.35 2.53 23.06"}, {"state": "Sb in the fourth atomic layer", "formula": "Ga₄₈SbAs₆₁H₁₂", "forms_relaxed_by_dft": 5, "bonded_neighbours_Å": {"Sb25": "Ga33 2.58, Ga19 2.60, Ga18 2.60, Ga36 2.60"}, "loewdin_charges_e": {"Sb25": 0.21, "mean of all atoms": 0.03}, "gap_eV": {"r²SCAN+rVV10": 1.19, "HSE06-D3(BJ)": 1.59}, "band_edges_from_the_vacuum_eV": {"r²SCAN+rVV10": {"highest_filled": -5.11, "lowest_empty": -3.92}, "HSE06-D3(BJ)": {"highest_filled": -5.3, "lowest_empty": -3.7}}, "dipole_e_Å": -0.4, "positions_Å": "Ga18 5.40 2.40 23.18; Ga19 2.40 5.40 23.18; Sb25 4.03 4.03 21.69; Ga33 2.63 2.63 20.05; Ga36 5.41 5.41 19.97"}, {"state": "Sb in the sixth atomic layer", "formula": "Ga₄₈SbAs₆₁H₁₂", "forms_relaxed_by_dft": 2, "bonded_neighbours_Å": {"Sb39": "Ga50 2.55, Ga32 2.56, Ga47 2.56, Ga33 2.57"}, "loewdin_charges_e": {"Sb39": 0.23, "mean of all atoms": 0.03}, "gap_eV": {"r²SCAN+rVV10": 1.16, "HSE06-D3(BJ)": 1.56}, "band_edges_from_the_vacuum_eV": {"r²SCAN+rVV10": {"highest_filled": -5.1, "lowest_empty": -3.94}, "HSE06-D3(BJ)": {"highest_filled": -5.28, "lowest_empty": -3.72}}, "dipole_e_Å": -0.4, "positions_Å": "Ga32 5.51 -0.10 20.15; Ga33 2.62 2.76 20.22; Sb39 4.06 1.35 18.63; Ga47 2.60 -0.13 17.13; Ga50 5.50 2.75 17.05"}, {"state": "Sb in the eighth atomic layer", "formula": "Ga₄₈SbAs₆₁H₁₂", "forms_relaxed_by_dft": 4, "bonded_neighbours_Å": {"Sb58": "Ga66 2.56, Ga67 2.56, Ga49 2.56, Ga52 2.56"}, "loewdin_charges_e": {"Sb58": 0.23, "mean of all atoms": 0.03}, "gap_eV": {"r²SCAN+rVV10": 1.15, "HSE06-D3(BJ)": 1.55}, "band_edges_from_the_vacuum_eV": {"r²SCAN+rVV10": {"highest_filled": -5.09, "lowest_empty": -3.95}, "HSE06-D3(BJ)": {"highest_filled": -5.27, "lowest_empty": -3.72}}, "dipole_e_Å": -0.4, "positions_Å": "Ga49 10.98 2.61 17.29; Ga52 8.07 5.51 17.31; Sb58 9.53 4.06 15.77; Ga66 8.11 2.62 14.20; Ga67 10.95 5.50 14.20"}]}, "run_times": ["r²SCAN+rVV10 relaxation in our DFT code, with the learned potential PET-MAD choosing the steps, 15 runs (122 atoms): 126 to 709 s each on 16 vCPUs (AMD EPYC, Intel Xeon).", "r²SCAN+rVV10 single point in our DFT code, with a search for lower electronic states, 15 runs (122 atoms): 237 to 1,167 s each on 16 vCPUs (AMD EPYC, AMD EPYC 9755, Intel Xeon, Intel Xeon 6975P-C, Intel Xeon Platinum 8259CL).", "rev-vdW-DF2 single point in our DFT code, with a search for lower electronic states, 6 runs (122 atoms): 218 to 538 s each on 16 vCPUs (AMD EPYC, AMD EPYC 9755, Intel Xeon).", "RPBE single point in our DFT code, with a search for lower electronic states, 6 runs (122 atoms): 255 to 529 s each on 16 vCPUs (AMD EPYC, Intel Xeon, Intel Xeon Platinum 8259CL, Intel Xeon Platinum 8488C).", "HSE06-D3(BJ) single point in our DFT code, with a search for lower electronic states, 6 runs (122 atoms): 1,044 to 1,554 s each on 32 vCPUs (AMD EPYC, AMD EPYC 9755, Intel Xeon)."]}